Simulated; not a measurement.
{"formula": "Ca3Pt3In", "space_group": "Cmcm", "property": "plasma frequency and Fermi velocity", "method": {"name": "r²SCAN", "program": "The DFT code and BoltzTraP2 26.3.1", "known_error": "In our tests on 28 metals, its plasma frequencies missed the measured ones by 13% in the median and were mostly too high, most of all in the magnets Fe and FeSn, at 1.7 and 2.6 times the measured."}, "notes": ["BoltzTraP2 interpolated the bands from 2092 irreducible k-points. The sums over the Fermi surface are at 300 K, without spin–orbit coupling. The plasma frequency is Drude's, unscreened. All electrons are taken to have one mean free path λ, which isn't calculated. Correlations that make electrons heavier are left out."], "structure": {"cell": {"a": 4.392, "b": 10.428, "c": 14.028}, "sites": [["Ca", "4c", 0, 0.0142, 0.25], ["Ca", "8f", 0, 0.2956, 0.1073], ["Pt", "4c", 0, 0.7226, 0.25], ["Pt", "8f", 0, 0.4109, 0.5905], ["In", "4a", 0, 0, 0]], "relaxed_in": "r²SCAN", "starting_structure": "a calculated one from the Alexandria database"}, "values": {"plasma_frequency_eV": 3.65, "rms_fermi_velocity_1e5_m_per_s": 5.74, "resistivity_times_mean_free_path_1e-16_ohm_m2": 22.5, "lowest_plasma_frequency_eV": 2.82, "highest_plasma_frequency_eV": 4.63, "resistivity_times_mean_free_path_along_best_axis_1e-16_ohm_m2": 15.5, "resistivity_times_mean_free_path_along_worst_axis_1e-16_ohm_m2": 32.3}, "ground_state": {"method": "r²SCAN", "program": "dft", "energy_above_hull_meV_per_atom": 29, "magnetic_order": "none"}, "notes_on_the_results": {"notes": ["The plasma frequency is 4.63 eV along a, 3.26 along c and 2.82 along b, with a root mean square of 3.65. On their own k-mesh, these sums have 0.36 states per eV and atom at the Fermi level.", "The resistivity times λ is 15.5 × 10⁻¹⁶ Ω m² along a, 26.5 along c and 32.3 along b, with a harmonic mean of 22.5."]}, "run_times": {"this_property": ["r²SCAN single point with band energies, 11 runs (14 atoms, 180 k-points): from 25 s (bands at 60 k-points) to 57 s (bands at 836 k-points) on 16 vCPUs (AMD EPYC), summing to 7.8 min.", "BoltzTraP2, band interpolation and Boltzmann transport, 5 runs (14 atoms): from 4 s (8 bands, 60 irreducible k-points) to 22 s (9 bands, 2,092 irreducible k-points) on 4 vCPUs (AMD EPYC), summing to 49 s.", "Together these used 2.1 vCPU-hours."]}}